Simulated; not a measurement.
{"formula": "ScVCu4Zn2", "space_group": "P4/mmm", "property": "relaxed structure and formation energy", "method": {"name": "r²SCAN", "program": "dft", "known_error": "On magnetic metals in our tests, it missed measured formation enthalpies by 0.08 eV per atom and volumes by 2% on average. Its competing phases and elements may have used any of our builds. Put on one zero, their energies agreed within 0.13 meV per atom in nine of ten, but about one magnetic run in fifty ended in another state."}, "notes": ["A learned potential took the relaxation's first steps, and DFT finished it. No distortion of lower symmetry was looked for, except any that an order of spins or orbitals brings, so the crystal may be unstable against one.", "The hull is built from a list of measured and predicted phases of these elements, in the same method. Most of those were relaxed by a learned potential and then loosely by DFT, which in a few left the potential's cell as it was.", "In our tests the cohesive energies of 22 transition metals missed by 0.4 eV per atom on average, and a compound carries its elements' errors in proportion.", "The states at the Fermi level are averaged over about 0.1 eV.", "A label such as Zn1 counts that element's sites, in the structure's order.", "Our list of phases has no other structure of this formula, so none was compared."], "caution": "Some of these results are doubtful; see the notes after them.", "values": {"formation_energy_eV_per_atom": -0.131, "energy_above_hull_meV_per_atom": 71, "cohesive_energy_eV_per_atom": 3.53, "band_gap_eV": 0.0, "states_at_fermi_level_per_eV_per_atom": 0.29, "unenhanced_sommerfeld_coefficient_mJ_per_K2_per_mol_of_atoms": 0.69, "density_g_per_cm3": 7.41, "volume_Å3_per_atom": 13.47, "magnetic_order": "antiferromagnetic", "kind_of_order_is_decided_in_this_method": true, "net_moment_μB_per_formula_unit": 0.0, "dimensions_of_bonding": 3, "is_polar": false, "nearest_neighbours_Å": {"Cu–Zn": 2.53, "V–Cu": 2.53, "Sc–Cu": 2.66}, "neighbours": {"Sc": "8 Cu at 2.66 Å and 6 Zn (2 at 2.98 and 4 at 3.01 Å)", "V": "8 Cu at 2.53 Å and 6 Zn (2 at 2.98 and 4 at 3.01 Å)", "Cu": "2 V at 2.53 Å, 4 Zn (2 at 2.53 and 2 at 2.66 Å), 2 Sc at 2.66 Å and 5 Cu (1 at 2.75 and 4 at 3.01 Å)", "Zn1": "8 Cu at 2.53 Å, 2 Sc at 2.98 Å and 4 V at 3.01 Å", "Zn2": "8 Cu at 2.66 Å, 2 V at 2.98 Å and 4 Sc at 3.01 Å"}, "lowest_mixture_of_other_formulas": [{"formula": "Sc2Cu7Zn3", "space_group": "Cm", "share_of_atoms": 0.75, "formation_energy_eV_per_atom": -0.251, "structure_is_from": "our own calculations"}, {"formula": "V2Zn", "space_group": "Fmmm", "share_of_atoms": 0.125, "formation_energy_eV_per_atom": -0.064, "structure_is_from": "Alexandria"}, {"formula": "Cu3Zn", "space_group": "Pm-3m", "share_of_atoms": 0.083, "formation_energy_eV_per_atom": -0.076, "structure_is_by_analogy": true}, {"formula": "V", "share_of_atoms": 0.042}], "energy_above_that_mixture_meV_per_atom": 71}, "structure": {"cell": {"a": 4.253, "c": 5.958}, "sites": [["Sc", "1a", 0, 0, 0], ["V", "1d", 0.5, 0.5, 0.5], ["Cu", "4i", 0, 0.5, 0.2689], ["Zn", "1b", 0, 0, 0.5], ["Zn", "1c", 0.5, 0.5, 0]], "relaxed_in": "r²SCAN", "before_relaxation": {"source": "a calculated one from the Open Quantum Materials Database", "space_group": "P4/mmm", "cell": {"a": 4.242, "c": 6.028}, "sites": [["Sc", "1a", 0, 0, 0], ["V", "1d", 0.5, 0.5, 0.5], ["Cu", "4i", 0, 0.5, 0.2705], ["Zn", "1b", 0, 0, 0.5], ["Zn", "1c", 0.5, 0.5, 0]]}}, "notes_on_the_results": {"notes": ["The formation energy is relative to hcp Sc (ferromagnetic in r²SCAN, unlike the real metal; the moments lower that metal by about 40 meV per Sc atom), bcc V, fcc Cu and hcp Zn.", "Only some starts reach its moments, and DFT often gives such a metal moments that the real one lacks, so this one's may not be real.", "Its electrons could fill whole bands, but these overlap the next by at least 1.00 eV."]}, "run_times": {"relaxation_and_ground_state": ["The learned potential PET-OMat, first guess at the structure, which DFT may not use (8 atoms): 11 s on 4 vCPUs (AMD EPYC).", "r²SCAN single point, 14 runs: from 6 s (8 atoms, 392 k-points, light settings) to 66 s (8 atoms, 810 k-points, spin-polarised) on 4 vCPUs (Intel Xeon), summing to 6.3 min.", "r²SCAN single point, 3 runs (16 atoms, spin-polarised): from 13 s (250 k-points, light settings) to 34 s (432 k-points) on 16 vCPUs, summing to 79 s.", "r²SCAN relaxation, 2 runs (8 atoms, 360 k-points, 5 steps): 22 to 28 s each on 4 vCPUs (Intel Xeon).", "r²SCAN relaxation (16 atoms, 200 k-points, spin-polarised, 5 steps): 34 s on 16 vCPUs (Intel Xeon).", "r²SCAN single point (16 atoms, 196 k-points, spin-polarised, light settings): 2.9 min on 4 vCPUs (Intel Xeon).", "r²SCAN single point with band energies (16 atoms, 432 k-points, bands at 112 k-points, spin-polarised): 60 s on 16 vCPUs (Intel Xeon).", "Together these used 87 vCPU-minutes."]}}